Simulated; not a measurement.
{"formula": "SrZrZn4", "space_group": "P6/mmm", "property": "electric field gradients and quadrupole couplings", "method": {"name": "r²SCAN", "program": "dft", "known_error": "In our tests on 74 crystals, 83 quadrupole couplings of various elements lay typically 10% from the measured ones, and within 25% four times in five, though small ones can be far off."}, "notes": ["The gradients are for atoms at rest. Vzz is the tensor's principal value of largest size. A coupling is the size of eQVzz/h, for the isotope's tabulated quadrupole moment Q (Stone, IAEA, INDC(NDS)-0833, 2021)."], "caution": "Some of these results are doubtful; see the notes after them.", "values": {"sites": {"Sr": {"Vzz_1e21_V_per_m2": -8.28, "asymmetry": 0.0, "isotope": "87Sr", "quadrupole_coupling_size_MHz": 61.0, "highest_NQR_line_MHz": 10.2}, "Zr": {"Vzz_1e21_V_per_m2": 0.94, "asymmetry": 0.0, "isotope": "91Zr", "quadrupole_coupling_size_MHz": 3.98, "highest_NQR_line_MHz": 1.2}, "Zn": {"Vzz_1e21_V_per_m2": 6.35, "asymmetry": 0.0, "Vzz_axis": "along c (towards a neighbouring Zn)", "isotope": "67Zn", "quadrupole_coupling_size_MHz": 18.7, "highest_NQR_line_MHz": 5.62}}}, "structure": {"cell": {"a": 4.385, "c": 7.477}, "sites": [["Sr", "1a", 0, 0, 0], ["Zr", "1b", 0, 0, 0.5], ["Zn", "4h", "1/3", "2/3", 0.3138]], "relaxed_in": "r²SCAN", "starting_structure": "a guess, made by putting other elements into another crystal's structure, and relaxing or resizing it with learned potentials"}, "ground_state": {"method": "r²SCAN", "program": "dft", "energy_above_hull_meV_per_atom": 0, "magnetic_order": "none"}, "notes_on_the_results": {"notes": ["At Sr and Zr, a coarser mesh of k-points may change the gradient by up to a quarter, or by 0.04 × 10²¹ V/m² where it is small."]}, "run_times": {"this_property": ["r²SCAN single point with electric field gradients (6 atoms, 3,971 k-points): 8 s on 16 vCPUs (AMD EPYC).", "r²SCAN single point with electric field gradients (6 atoms, 2,025 k-points): 17 s on 4 vCPUs (AMD EPYC).", "Together these used 3.3 vCPU-minutes."]}}